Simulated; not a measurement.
{"formula": "KTlO2", "space_group": "R-3m", "property": "point defect", "of": {"defect": "Sn on Tl's site"}, "method": {"name": "HSE06 supercell at one k-point, with the atoms held where r²SCAN left them after a search in PBEsol, and corrected for its size", "program": "VASP 6.6.1, with our DFT code for the band gap and the permittivities, and pydefect 0.10.1 for the correction"}, "notes": ["Charges from +1 to −1 were calculated, in a supercell of 64 atoms whose images lie 10.0 Å apart. There, at one mean-value k-point, away from Γ, VASP relaxed ten defect structures with PBEsol, and then, with r²SCAN, the best at each charge that the defect held. A relaxation stops, often at its first step in the second functional, once it is predicted to gain under 4 meV more in the first or 8 meV in the second, and that gain is counted. One that runs out of steps may have up to 50 meV left. The size correction (after Kumagai and Oba) uses a static permittivity of 7.9 to 15.1 by axis.", "Only the nearest neighbours are listed, so longer bonds may be left out.", "A shallow level's depth isn't the hybrid's own, since the model takes its mass and permittivity from the study in r²SCAN.", "The remaining notes are on the crystal's structure and ground state.", "The gap in r²SCAN is typically 20 to 30% too narrow, by our tests."], "caution": "Some of these results are doubtful; see the notes after them.", "structure": {"cell": {"a": 3.449, "c": 18.302}, "sites": [["K", "3a", 0, 0, 0], ["Tl", "3b", 0, 0, 0.5], ["O", "6c", 0, 0, 0.232]], "relaxed_in": "r²SCAN", "starting_structure": "a calculated one from the Materials Project"}, "values": {"host_band_gap_eV": 2.08, "stable_charges": [1, 0], "further_charges_may_be_stable": true, "transition_levels": [{"charges": "+1/0", "above_valence_band_eV": 2.05, "below_conduction_band_eV": 0.03, "kind": "shallow donor"}]}, "ground_state": {"method": "r²SCAN", "program": "our DFT code", "energy_above_hull_meV_per_atom": 0, "magnetic_order": "none"}, "notes_on_the_results": {"notes": ["VASP then ran HSE06 on two of the defect's structures and on the perfect cell, with the atoms held. Those are the states that were stable in r²SCAN or might become so, and the hybrid hasn't tested any other charge. The valence-band top is the perfect cell's highest level, moved by r²SCAN's step from its k-point to the true top, and the gap of 2.1 eV is HSE06's by our DFT code. These values leave out spin–orbit coupling, which narrows the ground state's gap by 0.05 eV.", "As the Fermi level rises through the gap, the defect's charge goes from +1 to 0. (+1/0) is shallow: no deeper state of its electron was found, and a hydrogen-like model with a calculated band mass of 0.32 free-electron masses binds it by roughly 0.03 eV. No negative state was found to be stable in the gap.", "Counting from the valence-band top, the study from r²SCAN's energies, in the same gap, has (+1/0) shallow, about 0.03 eV from the conduction-band bottom by a hydrogen-like model.", "At a charge of +1, it has 6 O at 2.13 Å, where Tl had 6 O at 2.32 Å.", "In HSE06 some of the charge is in a band at a charge of 0, so that state is left out.", "At a charge of −1 the extra electrons spread widely from each of the search's usual starting structures that settled in PBEsol, whose conduction band lies too low. So four distorted starting structures were relaxed again at a k-point where that band lies 0.45 eV higher. None gave a settled structure with those electrons localised in the gap. A DX centre isn't ruled out.", "These further numbers aren't settled. A state at a charge of 0 isn't counted, since some of the charge is in a band. If it is counted, then by HSE06's own states, at +1 and 0, (+1/0) lies 0.54 eV inside the conduction band. The energy of so spread an electron depends on the cell. At its one k-point, the perfect crystal's lowest empty level lies 0.75 eV above the conduction-band bottom, and the electron gains up to 0.13 eV by exchange with itself."], "on_the_method": {"known_error": "Twenty donors' levels were 0.13 eV from measured ones on average, but the eight deeper than 0.1 eV were 0.3 off and the worst 1.2."}}, "run_times": {"this_property": ["Our DFT code, r²SCAN single point (4 atoms, 196 k-points): 5 s on 4 vCPUs (AMD EPYC).", "Our DFT code, HSE06 single point (4 atoms, 256 k-points): 10 s on 16 vCPUs (AMD EPYC).", "Our DFT code, r²SCAN single point with band energies (4 atoms, 432 k-points, bands at 4 k-points): 5 s on 4 vCPUs (AMD EPYC).", "Our DFT code, r²SCAN DFPT Γ-point phonons, permittivity and Born charges with their ground state (4 atoms, 432 k-points, further k-points of its own for the field's response): 13 s on 16 vCPUs (AMD EPYC).", "pydefect, finite-size charge corrections, 11 runs: 2 s each on 4 vCPUs, summing to 22 s.", "Its runs, timed or not, include those on the perfect crystal, and the semilocal search for the defect's structures."]}}